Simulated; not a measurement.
{"formula": "Hf2MoZn", "space_group": "P4/mmm", "property": "plasma frequency and Fermi velocity", "method": {"name": "r²SCAN", "program": "The DFT code and BoltzTraP2 26.3.1", "known_error": "In our tests on 28 metals, its plasma frequencies missed the measured ones by 13% in the median and were mostly too high, most of all in the magnets Fe and FeSn, at 1.7 and 2.6 times the measured."}, "notes": ["BoltzTraP2 interpolated the bands from 605 irreducible k-points. The sums over the Fermi surface are at 300 K, without spin–orbit coupling. The plasma frequency is Drude's, unscreened. All electrons are taken to have one mean free path λ, which isn't calculated. Correlations that make electrons heavier are left out."], "structure": {"cell": {"a": 3.37, "c": 6.402}, "sites": [["Hf", "2g", 0, 0, 0.2405], ["Mo", "1c", 0.5, 0.5, 0], ["Zn", "1d", 0.5, 0.5, 0.5]], "relaxed_in": "r²SCAN", "starting_structure": "a calculated one from the Open Quantum Materials Database"}, "values": {"plasma_frequency_eV": 4.82, "rms_fermi_velocity_1e5_m_per_s": 4.47, "resistivity_times_mean_free_path_1e-16_ohm_m2": 10.0, "lowest_plasma_frequency_eV": 4.06, "highest_plasma_frequency_eV": 5.15, "resistivity_times_mean_free_path_along_best_axis_1e-16_ohm_m2": 8.77, "resistivity_times_mean_free_path_along_worst_axis_1e-16_ohm_m2": 14.1}, "ground_state": {"method": "r²SCAN", "program": "dft", "energy_above_hull_meV_per_atom": 6, "magnetic_order": "none"}, "notes_on_the_results": {"notes": ["The plasma frequency is 5.15 eV in the ab plane and 4.06 along c, with a root mean square of 4.82. On their own k-mesh, these sums have 0.81 states per eV and atom at the Fermi level.", "The resistivity times λ is 8.77 × 10⁻¹⁶ Ω m² in the ab plane and 14.1 along c, with a harmonic mean of 10.0."]}, "run_times": {"this_property": ["r²SCAN single point with band energies, 5 runs (4 atoms, 576 k-points): from 10 s (bands at 105 k-points) to 22 s (bands at 320 k-points) on 4 vCPUs (AMD EPYC), summing to 81 s.", "BoltzTraP2, band interpolation and Boltzmann transport, 3 runs (4 atoms, 5 bands): from 6 s (105 irreducible k-points) to 9 s (605 irreducible k-points) on 4 vCPUs (AMD EPYC), summing to 21 s.", "Together these used 6.8 vCPU-minutes."]}}